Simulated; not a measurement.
{"material": "amorphous B₀.₉Ti₀.₁O₁.₅₅ on InGaAs₂", "family": "amorphous insulators on silicon, germanium and other cubic channels", "design": {"channel": "InGaAs2", "host": "B", "guest": "Ti", "share": 0.1, "nitrogen": 0}, "what": "one periodic stack of amorphous B₀.₉Ti₀.₁O₁.₅₅ and InGaAs₂(001), with two interfaces", "formula": "Ga24In24Ti7As40B62O119", "method": "A stack is periodic, with two abrupt interfaces on InGaAs₂(001), and has no native oxide, interlayer, hydrogen or fixed charge. Both of the channel's faces end in Ga and In. The insulator has just enough extra anions to take the electrons of the faces' cut bonds. The channel is an unstrained, ordered cell of eight atoms, and not a random alloy. The insulator was melted and quenched between the faces by the learned potential PET-MAD, with every mass set to 25 u, under restraints that keep the channel whole, its back bonds free of anions, the anions apart and the film unpolarised. Then r²SCAN relaxed it for up to about eight steps at one k-point, with the channel's inner planes held, and lined up the two sides by the potentials at their atoms. The insulator's edges are medians over 6 cells of the glass alone, which PET-MAD quenched and r²SCAN relaxed. They are from PBE0 with 1/ε∞ of exact exchange, in one snapshot of PET-MAD's zero-point and 300 K vibrations. The channel's edges are HSE06's at r²SCAN's lattice, with the valence edge raised as spin–orbit coupling raises r²SCAN's. The code is our DFT code, but for the channel's lattice and spin–orbit shift and the glass's ε∞, which are VASP's.", "check_against_measurements": {"summary": "This method failed its check, against internal photoemission from one group on 12 channels and photoemission from seven groups on silicon. Between channels, a change in the insulator's conduction edge over the channel's valence edge was 0.68 eV off (root mean square), where 0.5 was allowed and predicting no change gives 0.70. A change of insulator was 0.69 eV off for electrons, against 0.64, and 0.87 for holes, against 0.92. Without silica, both were about twice as far off as predicting no change. Against internal photoemission, the conduction edges of insulators other than silica lay 0.5 eV too low on silicon, on average, and 0.5 eV too high on germanium. Barriers for holes were 0.7 eV too high on average, and Al₂O₃'s and HfO₂'s on silicon 0.9 to 2.3 eV too high. Nine of the alloy channels weren't compared, SiGe among them. The channel's gap, which the barrier for electrons subtracts, is unchecked, as are the density, the permittivity and the bonds.", "properties": {}}, "caveats": ["The potential feels no long-range field, and it sets where the ions near the interface end up, and so the interface's dipole. Melting eight pairs again in r²SCAN moved their mean barriers by up to 0.7 eV, and the standard errors leave that out.", "A stack has a gap if r²SCAN gives it over 0.3 eV at its one k-point. The others are averaged in, and the mean is unsound if they are the majority.", "By our own rule, a cell is partly crystallised if its cations' strongest Bragg peak is over half a perfect crystal's. Glassy ones have 0.15 to 0.4 of it, and some lie between.", "The hybrid's gaps of these glasses can miss those of real films by about 2 eV either way. Silica's is 9.9 eV against a measured 8.9 (Afanas'ev and Stesmans, 2000)."], "this_stack": {"electron_barrier_ev": 3.861, "hole_barrier_ev": 4.29, "r2scan_gap_at_one_k_point_ev": 1.608}, "mean_of_all_stacks": {"electron_barrier_ev": 3.968, "hole_barrier_ev": 4.183, "percent_with_a_gap": 100.0}, "partly_crystallised": false, "strongest_bragg_peak_of_the_cations": 0.124, "mean_atom_of_the_channel_faces": {"bonds_to_insulator_anions": 2.312, "bonds_to_insulator_cations": 0.125, "bonds_along_the_face": 0.0, "share_with_under_four_bonds": 0.0}, "largest_force_left_ev_angstrom": 0.117, "quench_ps": 14.1, "structure_from_learned_potential": {"lattice_angstrom": [[11.782, 0.0, 0.0], [0.0, 11.782, 0.0], [0.0, 0.0, 35.049]], "sites_fractional": [["Ga", 0.997, 0.9866, 0.4173], ["In", 0.2496, 0.2566, 0.4241], ["Ga", 0.028, 0.546, 0.4169], ["In", 0.2681, 0.76, 0.4146], ["Ga", 0.4827, 0.9977, 0.4087], ["In", 0.7435, 0.2358, 0.4231], ["Ga", 0.5235, 0.5151, 0.4145], ["In", 0.7383, 0.7578, 0.4209], ["As", 0.1123, 0.3794, 0.3825], ["As", 0.3711, 0.136, 0.3744], ["As", 0.1186, 0.872, 0.3753], ["As", 0.3885, 0.6211, 0.3755], ["As", 0.6181, 0.3657, 0.3784], ["As", 0.884, 0.1212, 0.3793], ["As", 0.6135, 0.8746, 0.3746], ["As", 0.8814, 0.6367, 0.3776], ["Ga", 0.9961, 0.2505, 0.3382], ["In", 0.2485, 0.0009, 0.3342], ["Ga", 0.9996, 0.7497, 0.3347], ["In", 0.246, 0.4938, 0.3364], ["Ga", 0.4982, 0.2508, 0.3352], ["In", 0.7529, 0.0025, 0.3356], ["Ga", 0.5007, 0.7484, 0.3342], ["In", 0.7524, 0.4974, 0.3373], ["As", 0.1151, 0.125, 0.2941], ["As", 0.385, 0.375, 0.2941], ["As", 0.1151, 0.625, 0.2941], ["As", 0.385, 0.875, 0.2941], ["As", 0.6151, 0.125, 0.2941], ["As", 0.885, 0.375, 0.2941], ["As", 0.6151, 0.625, 0.2941], ["As", 0.885, 0.875, 0.2941], ["Ga", 0.0, 0.0, 0.2521], ["In", 0.25, 0.25, 0.2521], ["Ga", 0.0, 0.5, 0.2521], ["In", 0.25, 0.75, 0.2521], ["Ga", 0.5, 0.0, 0.2521], ["In", 0.75, 0.25, 0.2521], ["Ga", 0.5, 0.5, 0.2521], ["In", 0.75, 0.75, 0.2521], ["As", 0.1151, 0.375, 0.2101], ["As", 0.385, 0.125, 0.2101], ["As", 0.1151, 0.875, 0.2101], ["As", 0.385, 0.625, 0.2101], ["As", 0.6151, 0.375, 0.2101], ["As", 0.885, 0.125, 0.2101], ["As", 0.6151, 0.875, 0.2101], ["As", 0.885, 0.625, 0.2101], ["Ga", 0.0, 0.25, 0.1681], ["In", 0.25, 0.0, 0.1681], ["Ga", 0.0, 0.75, 0.1681], ["In", 0.25, 0.5, 0.1681], ["Ga", 0.5, 0.25, 0.1681], ["In", 0.75, 0.0, 0.1681], ["Ga", 0.5, 0.75, 0.1681], ["In", 0.75, 0.5, 0.1681], ["As", 0.1151, 0.125, 0.1261], ["As", 0.385, 0.375, 0.1261], ["As", 0.1151, 0.625, 0.1261], ["As", 0.385, 0.875, 0.1261], ["As", 0.6151, 0.125, 0.1261], ["As", 0.885, 0.375, 0.1261], ["As", 0.6151, 0.625, 0.1261], ["As", 0.885, 0.875, 0.1261], ["Ga", 0.999, 0.0, 0.0857], ["In", 0.2491, 0.2518, 0.084], ["Ga", 0.9964, 0.5013, 0.0854], ["In", 0.2476, 0.7524, 0.0831], ["Ga", 0.5044, 0.003, 0.0843], ["In", 0.7516, 0.249, 0.0827], ["Ga", 0.4979, 0.4998, 0.0846], ["In", 0.7489, 0.7508, 0.0857], ["As", 0.1123, 0.3807, 0.0448], ["As", 0.3935, 0.1334, 0.0419], ["As", 0.115, 0.8852, 0.0432], ["As", 0.3749, 0.6158, 0.0445], ["As", 0.6254, 0.3906, 0.0412], ["As", 0.8873, 0.1161, 0.0418], ["As", 0.6224, 0.8796, 0.0436], ["As", 0.8787, 0.6249, 0.0426], ["Ga", 0.0159, 0.2421, 0.0058], ["In", 0.2727, 0.9916, 0.0028], ["Ga", 0.0051, 0.7485, 0.0067], ["In", 0.2405, 0.5001, 0.9985], ["Ga", 0.4903, 0.281, 0.0045], ["In", 0.7856, 0.9641, 0.9993], ["Ga", 0.4786, 0.7658, 0.0111], ["In", 0.7189, 0.5461, 0.9962], ["B", 0.8358, 0.523, 0.646], ["O", 0.241, 0.0569, 0.7856], ["O", 0.3838, 0.8946, 0.4364], ["O", 0.5401, 0.0815, 0.5966], ["O", 0.5174, 0.2846, 0.9518], ["O", 0.8283, 0.2521, 0.5469], ["O", 0.7869, 0.5688, 0.9439], ["O", 0.7828, 0.4493, 0.5422], ["B", 0.0321, 0.5209, 0.7623], ["B", 0.9707, 0.9129, 0.8725], ["B", 0.9976, 0.4692, 0.5022], ["O", 0.2354, 0.9493, 0.4777], ["O", 0.7968, 0.6572, 0.8839], ["O", 0.1602, 0.1884, 0.6217], ["O", 0.446, 0.0214, 0.817], ["Ti", 0.2447, 0.3695, 0.8476], ["O", 0.105, 0.1287, 0.8424], ["O", 0.0973, 0.6503, 0.9775], ["O", 0.069, 0.046, 0.5844], ["O", 0.3825, 0.9393, 0.9183], ["O", 0.7421, 0.0564, 0.8124], ["O", 0.9723, 0.5959, 0.7842], ["B", 0.7544, 0.6896, 0.8489], ["B", 0.1376, 0.0451, 0.8671], ["O", 0.6224, 0.9943, 0.4975], ["O", 0.3714, 0.45, 0.5695], ["O", 0.693, 0.9885, 0.9524], ["O", 0.5058, 0.4811, 0.4663], ["O", 0.5683, 0.4903, 0.6963], ["O", 0.5843, 0.8449, 0.5826], ["O", 0.5437, 0.4071, 0.8642], ["B", 0.8527, 0.4396, 0.4563], ["O", 0.4558, 0.901, 0.6508], ["O", 0.6716, 0.0224, 0.8863], ["O", 0.9574, 0.5027, 0.4662], ["B", 0.1113, 0.714, 0.4757], ["O", 0.9407, 0.892, 0.8357], ["O", 0.1293, 0.145, 0.9867], ["O", 0.9597, 0.9054, 0.7678], ["B", 0.8864, 0.8023, 0.5676], ["B", 0.4608, 0.4759, 0.7098], ["O", 0.1527, 0.3907, 0.888], ["B", 0.3801, 0.5646, 0.5652], ["O", 0.7721, 0.8088, 0.5656], ["O", 0.909, 0.1004, 0.6494], ["B", 0.9001, 0.5789, 0.8141], ["O", 0.6609, 0.7546, 0.8443], ["B", 0.8875, 0.1743, 0.6204], ["O", 0.9127, 0.1482, 0.859], ["B", 0.6385, 0.0799, 0.4708], ["B", 0.3492, 0.9293, 0.4733], ["B", 0.0776, 0.6528, 0.9387], ["B", 0.9433, 0.8235, 0.9329], ["O", 0.5141, 0.835, 0.8076], ["O", 0.8843, 0.9305, 0.7068], ["B", 0.745, 0.2142, 0.5709], ["O", 0.4571, 0.3112, 0.4978], ["B", 0.2965, 0.6705, 0.511], ["B", 0.3282, 0.6418, 0.6886], ["O", 0.946, 0.7029, 0.5691], ["O", 0.0053, 0.4066, 0.7638], ["O", 0.019, 0.7792, 0.4814], ["O", 0.6014, 0.6444, 0.4356], ["Ti", 0.5476, 0.6488, 0.4854], ["O", 0.4175, 0.4363, 0.9171], ["O", 0.123, 0.9012, 0.8057], ["O", 0.443, 0.1752, 0.5479], ["B", 0.6337, 0.153, 0.7266], ["O", 0.0861, 0.0637, 0.4501], ["B", 0.0496, 0.3399, 0.7919], ["O", 0.7946, 0.1395, 0.919], ["O", 0.2372, 0.0041, 0.619], ["O", 0.9208, 0.4898, 0.8387], ["O", 0.4244, 0.2243, 0.7699], ["O", 0.2333, 0.0456, 0.943], ["B", 0.2258, 0.9451, 0.7947], ["O", 0.0711, 0.1579, 0.9208], ["O", 0.3589, 0.4735, 0.8543], ["O", 0.1127, 0.5725, 0.9137], ["O", 0.3519, 0.8411, 0.0], ["O", 0.4282, 0.9368, 0.5011], ["B", 0.0075, 0.9008, 0.8028], ["O", 0.2943, 0.6212, 0.5462], ["O", 0.3188, 0.8738, 0.7969], ["B", 0.0907, 0.4954, 0.5603], ["O", 0.5826, 0.6693, 0.9811], ["O", 0.1699, 0.4181, 0.9538], ["O", 0.1297, 0.6488, 0.4422], ["O", 0.8143, 0.656, 0.8175], ["O", 0.6253, 0.0936, 0.7602], ["B", 0.1916, 0.054, 0.4654], ["O", 0.9525, 0.3709, 0.5158], ["B", 0.0008, 0.1758, 0.835], ["B", 0.1326, 0.5817, 0.7018], ["O", 0.9859, 0.2502, 0.8057], ["B", 0.8675, 0.9239, 0.7451], ["B", 0.5433, 0.9096, 0.498], ["O", 0.0746, 0.5288, 0.5219], ["O", 0.8968, 0.8851, 0.4391], ["O", 0.1544, 0.3666, 0.8058], ["B", 0.3988, 0.2593, 0.5263], ["B", 0.5618, 0.6049, 0.6007], ["B", 0.1395, 0.1228, 0.9488], ["B", 0.1561, 0.081, 0.6077], ["B", 0.477, 0.2856, 0.7421], ["O", 0.8274, 0.7244, 0.4699], ["O", 0.7172, 0.1286, 0.7011], ["O", 0.489, 0.7854, 0.9387], ["O", 0.214, 0.6568, 0.6898], ["B", 0.9427, 0.6144, 0.5936], ["O", 0.3996, 0.7259, 0.6764], ["O", 0.0171, 0.5259, 0.588], ["O", 0.0222, 0.7444, 0.9229], ["B", 0.0199, 0.4391, 0.6594], ["O", 0.6466, 0.5784, 0.5178], ["B", 0.0718, 0.2622, 0.6272], ["Ti", 0.3569, 0.1425, 0.8062], ["O", 0.6705, 0.2552, 0.8543], ["O", 0.7563, 0.465, 0.4755], ["B", 0.4427, 0.4388, 0.8785], ["O", 0.5487, 0.5333, 0.6308], ["B", 0.6503, 0.3671, 0.8607], ["O", 0.3254, 0.24, 0.8456], ["B", 0.5407, 0.1585, 0.568], ["B", 0.2191, 0.89, 0.613], ["B", 0.5654, 0.6989, 0.9433], ["O", 0.8629, 0.3691, 0.4277], ["Ti", 0.5696, 0.9491, 0.6201], ["O", 0.6603, 0.6627, 0.5947], ["O", 0.9683, 0.2493, 0.6093], ["O", 0.3695, 0.5404, 0.7008], ["O", 0.4919, 0.8351, 0.8729], ["Ti", 0.9255, 0.2318, 0.9175], ["O", 0.2623, 0.1443, 0.4674], ["O", 0.2001, 0.7262, 0.4998], ["Ti", 0.801, 0.0238, 0.6759], ["O", 0.1148, 0.5654, 0.7397], ["O", 0.731, 0.5233, 0.6614], ["Ti", 0.75, 0.1252, 0.8572], ["O", 0.1723, 0.4217, 0.5699], ["O", 0.5617, 0.2412, 0.7196], ["O", 0.4726, 0.6236, 0.5762], ["O", 0.7367, 0.4444, 0.8607], ["B", 0.442, 0.3722, 0.9484], ["B", 0.8527, 0.3562, 0.5355], ["B", 0.146, 0.4605, 0.9195], ["O", 0.0912, 0.3513, 0.651], ["B", 0.2771, 0.3887, 0.5579], ["O", 0.9052, 0.4328, 0.6533], ["O", 0.7791, 0.1711, 0.605], ["B", 0.9145, 0.7959, 0.4644], ["O", 0.5768, 0.7994, 0.4947], ["B", 0.7353, 0.6218, 0.9147], ["B", 0.7078, 0.0282, 0.7766], ["O", 0.9282, 0.2823, 0.9648], ["O", 0.9007, 0.8881, 0.9035], ["O", 0.6355, 0.2208, 0.5592], ["O", 0.2903, 0.2959, 0.5361], ["O", 0.3899, 0.397, 0.9835], ["O", 0.0625, 0.5352, 0.6754], ["O", 0.7022, 0.9487, 0.646], ["B", 0.432, 0.3902, 0.4702], ["B", 0.6167, 0.5179, 0.6624], ["O", 0.9113, 0.8372, 0.9711], ["O", 0.2876, 0.8095, 0.6281], ["O", 0.3886, 0.6682, 0.4877], ["O", 0.9438, 0.9031, 0.5664], ["O", 0.6199, 0.6486, 0.9142], ["O", 0.2525, 0.0348, 0.8756], ["O", 0.8987, 0.3595, 0.8896], ["B", 0.425, 0.9111, 0.807], ["B", 0.2917, 0.0041, 0.9104], ["B", 0.0474, 0.9321, 0.5804], ["B", 0.6731, 0.7697, 0.5804], ["B", 0.8527, 0.4311, 0.8633], ["B", 0.7185, 0.0467, 0.9211], ["O", 0.8706, 0.6128, 0.6238], ["O", 0.5706, 0.0865, 0.4388], ["O", 0.1256, 0.8542, 0.5927], ["O", 0.0719, 0.961, 0.8819], ["O", 0.7236, 0.1558, 0.474], ["B", 0.4575, 0.8537, 0.9086], ["O", 0.35, 0.3852, 0.4437], ["B", 0.7284, 0.5006, 0.5123], ["O", 0.7582, 0.9409, 0.7577], ["B", 0.3796, 0.8146, 0.6521], ["B", 0.5592, 0.8064, 0.8421], ["O", 0.4385, 0.3924, 0.7358]]}, "structure_after_r2scan": {"lattice_angstrom": [[11.782, 0.0, 0.0], [0.0, 11.782, 0.0], [0.0, 0.0, 35.049]], "sites_fractional": [["Ga", 0.0002, 0.9872, 0.417], ["In", 0.2539, 0.2555, 0.421], ["Ga", 0.0247, 0.5475, 0.4181], ["In", 0.2796, 0.7572, 0.421], ["Ga", 0.4873, 0.0029, 0.4087], ["In", 0.7423, 0.2338, 0.4232], ["Ga", 0.507, 0.5091, 0.4137], ["In", 0.7366, 0.7591, 0.4195], ["As", 0.1092, 0.3811, 0.3835], ["As", 0.374, 0.1349, 0.3728], ["As", 0.1246, 0.8652, 0.3787], ["As", 0.3844, 0.6252, 0.3743], ["As", 0.6156, 0.3662, 0.3791], ["As", 0.8852, 0.1226, 0.3794], ["As", 0.6117, 0.8758, 0.374], ["As", 0.8816, 0.6374, 0.3774], ["Ga", 0.9957, 0.2507, 0.338], ["In", 0.2458, 0.9966, 0.3351], ["Ga", 0.0026, 0.7518, 0.3355], ["In", 0.2439, 0.4935, 0.3367], ["Ga", 0.4999, 0.2524, 0.3347], ["In", 0.7536, 0.0033, 0.3358], ["Ga", 0.5004, 0.7491, 0.3338], ["In", 0.7513, 0.4967, 0.338], ["As", 0.1151, 0.125, 0.2941], ["As", 0.385, 0.375, 0.2941], ["As", 0.1151, 0.625, 0.2941], ["As", 0.385, 0.875, 0.2941], ["As", 0.6151, 0.125, 0.2941], ["As", 0.885, 0.375, 0.2941], ["As", 0.6151, 0.625, 0.2941], ["As", 0.885, 0.875, 0.2941], ["Ga", 0.0, 0.0, 0.2521], ["In", 0.25, 0.25, 0.2521], ["Ga", 0.0, 0.5, 0.2521], ["In", 0.25, 0.75, 0.2521], ["Ga", 0.5, 0.0, 0.2521], ["In", 0.75, 0.25, 0.2521], ["Ga", 0.5, 0.5, 0.2521], ["In", 0.75, 0.75, 0.2521], ["As", 0.1151, 0.375, 0.2101], ["As", 0.385, 0.125, 0.2101], ["As", 0.1151, 0.875, 0.2101], ["As", 0.385, 0.625, 0.2101], ["As", 0.6151, 0.375, 0.2101], ["As", 0.885, 0.125, 0.2101], ["As", 0.6151, 0.875, 0.2101], ["As", 0.885, 0.625, 0.2101], ["Ga", 0.0, 0.25, 0.1681], ["In", 0.25, 0.0, 0.1681], ["Ga", 0.0, 0.75, 0.1681], ["In", 0.25, 0.5, 0.1681], ["Ga", 0.5, 0.25, 0.1681], ["In", 0.75, 0.0, 0.1681], ["Ga", 0.5, 0.75, 0.1681], ["In", 0.75, 0.5, 0.1681], ["As", 0.1151, 0.125, 0.1261], ["As", 0.385, 0.375, 0.1261], ["As", 0.1151, 0.625, 0.1261], ["As", 0.385, 0.875, 0.1261], ["As", 0.6151, 0.125, 0.1261], ["As", 0.885, 0.375, 0.1261], ["As", 0.6151, 0.625, 0.1261], ["As", 0.885, 0.875, 0.1261], ["Ga", 0.9993, 0.9985, 0.0854], ["In", 0.2505, 0.2507, 0.0844], ["Ga", 0.9961, 0.5018, 0.0853], ["In", 0.2482, 0.751, 0.0832], ["Ga", 0.506, 0.0015, 0.0841], ["In", 0.7516, 0.2485, 0.0828], ["Ga", 0.4978, 0.4999, 0.0845], ["In", 0.7503, 0.7502, 0.0849], ["As", 0.1146, 0.3817, 0.0455], ["As", 0.3936, 0.1313, 0.0425], ["As", 0.1133, 0.881, 0.0427], ["As", 0.373, 0.6129, 0.0438], ["As", 0.6246, 0.3896, 0.0411], ["As", 0.8855, 0.1139, 0.0418], ["As", 0.6234, 0.8789, 0.0421], ["As", 0.879, 0.6221, 0.0414], ["Ga", 0.0161, 0.241, 0.0084], ["In", 0.2704, 0.9905, 0.0043], ["Ga", 0.0069, 0.7431, 0.0048], ["In", 0.238, 0.4971, 0.9968], ["Ga", 0.4888, 0.2783, 0.0054], ["In", 0.7884, 0.9615, 0.9974], ["Ga", 0.4757, 0.764, 0.0113], ["In", 0.7149, 0.5458, 0.9961], ["B", 0.8188, 0.5379, 0.6469], ["O", 0.2286, 0.0337, 0.7885], ["O", 0.3832, 0.9102, 0.4369], ["O", 0.5239, 0.0761, 0.5947], ["O", 0.5142, 0.2776, 0.9527], ["O", 0.8158, 0.2691, 0.5581], ["O", 0.7831, 0.5692, 0.9437], ["O", 0.7501, 0.4545, 0.5411], ["B", 0.0483, 0.5502, 0.7644], ["B", 0.9787, 0.9257, 0.8711], ["B", 0.9814, 0.4696, 0.5039], ["O", 0.2325, 0.9579, 0.4782], ["O", 0.8041, 0.6736, 0.8871], ["O", 0.1271, 0.1766, 0.6295], ["O", 0.4447, 0.0005, 0.8083], ["Ti", 0.2695, 0.3604, 0.8441], ["O", 0.1204, 0.159, 0.8445], ["O", 0.1018, 0.647, 0.9755], ["O", 0.0464, 0.0461, 0.5848], ["O", 0.3855, 0.9461, 0.9184], ["O", 0.76, 0.0924, 0.8088], ["O", 0.0006, 0.6241, 0.7895], ["B", 0.769, 0.7061, 0.8512], ["B", 0.1474, 0.0679, 0.8671], ["O", 0.6177, 0.0055, 0.4993], ["O", 0.3587, 0.4503, 0.5744], ["O", 0.7045, 0.9974, 0.9494], ["O", 0.4905, 0.4943, 0.4681], ["O", 0.5496, 0.4722, 0.6901], ["O", 0.5662, 0.8413, 0.5732], ["O", 0.5766, 0.4375, 0.8764], ["B", 0.8437, 0.4445, 0.456], ["O", 0.4349, 0.8864, 0.6422], ["O", 0.6935, 0.0386, 0.8833], ["O", 0.9495, 0.503, 0.4671], ["B", 0.1022, 0.7174, 0.4765], ["O", 0.9367, 0.9002, 0.8359], ["O", 0.1295, 0.1451, 0.9885], ["O", 0.941, 0.8932, 0.7675], ["B", 0.8693, 0.8028, 0.5622], ["B", 0.4389, 0.4516, 0.6992], ["O", 0.1803, 0.3936, 0.8845], ["B", 0.3804, 0.5554, 0.5604], ["O", 0.7554, 0.8083, 0.5575], ["O", 0.8862, 0.0473, 0.6463], ["B", 0.9273, 0.6031, 0.8191], ["O", 0.6741, 0.7663, 0.8433], ["B", 0.8626, 0.1388, 0.6235], ["O", 0.926, 0.1712, 0.8584], ["B", 0.6412, 0.0876, 0.4723], ["B", 0.3472, 0.942, 0.4738], ["B", 0.0882, 0.6524, 0.9362], ["B", 0.9551, 0.8253, 0.9315], ["O", 0.5004, 0.8085, 0.8138], ["O", 0.8461, 0.8863, 0.7085], ["B", 0.7302, 0.211, 0.5753], ["O", 0.4389, 0.322, 0.4992], ["B", 0.2894, 0.6703, 0.5039], ["B", 0.3152, 0.6231, 0.6774], ["O", 0.9275, 0.7034, 0.567], ["O", 0.0213, 0.4363, 0.7662], ["O", 0.0134, 0.7875, 0.4807], ["O", 0.5937, 0.6465, 0.4326], ["Ti", 0.538, 0.6617, 0.48], ["O", 0.416, 0.4272, 0.9169], ["O", 0.1098, 0.8756, 0.8019], ["O", 0.4281, 0.187, 0.5498], ["B", 0.6228, 0.1389, 0.7195], ["O", 0.0877, 0.0738, 0.448], ["B", 0.0685, 0.3654, 0.7925], ["O", 0.809, 0.1533, 0.9195], ["O", 0.2034, 0.9926, 0.6237], ["O", 0.9497, 0.5147, 0.8434], ["O", 0.3989, 0.1885, 0.7539], ["O", 0.2364, 0.0502, 0.9446], ["B", 0.2146, 0.9208, 0.7966], ["O", 0.0776, 0.1661, 0.9222], ["O", 0.3913, 0.4546, 0.8508], ["O", 0.1299, 0.5745, 0.9112], ["O", 0.3523, 0.8424, 0.9992], ["O", 0.4242, 0.9489, 0.5022], ["B", 0.9954, 0.8913, 0.8015], ["O", 0.3088, 0.5959, 0.5328], ["O", 0.3072, 0.8509, 0.802], ["B", 0.0745, 0.4945, 0.5625], ["O", 0.5792, 0.6712, 0.9801], ["O", 0.1729, 0.4149, 0.951], ["O", 0.1234, 0.6498, 0.4439], ["O", 0.8379, 0.6764, 0.8214], ["O", 0.6372, 0.1237, 0.7579], ["B", 0.1912, 0.0623, 0.4646], ["O", 0.9246, 0.3789, 0.5182], ["B", 0.0154, 0.2031, 0.836], ["B", 0.1217, 0.5859, 0.699], ["O", 0.0015, 0.2798, 0.8074], ["B", 0.8442, 0.9085, 0.7469], ["B", 0.5384, 0.9212, 0.4974], ["O", 0.0637, 0.5216, 0.5236], ["O", 0.8921, 0.8924, 0.4383], ["O", 0.1786, 0.3826, 0.8031], ["B", 0.3822, 0.2695, 0.5279], ["B", 0.5567, 0.6026, 0.5966], ["B", 0.1429, 0.1274, 0.9507], ["B", 0.1255, 0.073, 0.6123], ["B", 0.4518, 0.2539, 0.7273], ["O", 0.8228, 0.7311, 0.4693], ["O", 0.6926, 0.0866, 0.694], ["O", 0.4777, 0.7805, 0.9369], ["O", 0.2024, 0.6457, 0.6792], ["B", 0.9261, 0.6197, 0.5933], ["O", 0.3891, 0.7024, 0.6632], ["O", 0.9962, 0.5273, 0.5886], ["O", 0.0325, 0.745, 0.9207], ["B", 0.995, 0.4405, 0.6617], ["O", 0.6386, 0.5988, 0.5135], ["B", 0.0395, 0.251, 0.6355], ["Ti", 0.3543, 0.1217, 0.7973], ["O", 0.6816, 0.2754, 0.8573], ["O", 0.7466, 0.4764, 0.4737], ["B", 0.4628, 0.4373, 0.8808], ["O", 0.5451, 0.5261, 0.6253], ["B", 0.6736, 0.3885, 0.8642], ["O", 0.3441, 0.2275, 0.8349], ["B", 0.5259, 0.1617, 0.5689], ["B", 0.1928, 0.8828, 0.6109], ["B", 0.5617, 0.7017, 0.9425], ["O", 0.8553, 0.3723, 0.428], ["Ti", 0.5509, 0.9362, 0.6132], ["O", 0.6511, 0.6675, 0.5922], ["O", 0.9315, 0.2307, 0.6233], ["O", 0.3503, 0.5208, 0.6907], ["O", 0.5229, 0.863, 0.8769], ["Ti", 0.9365, 0.2474, 0.9202], ["O", 0.2642, 0.1515, 0.4669], ["O", 0.1865, 0.7231, 0.5029], ["Ti", 0.7752, 0.975, 0.6729], ["O", 0.1194, 0.5944, 0.7376], ["O", 0.7143, 0.5454, 0.6629], ["Ti", 0.766, 0.1481, 0.8558], ["O", 0.1598, 0.4292, 0.5749], ["O", 0.5418, 0.212, 0.7067], ["O", 0.4699, 0.6196, 0.5709], ["O", 0.7645, 0.4587, 0.859], ["B", 0.4405, 0.3664, 0.949], ["B", 0.8267, 0.3663, 0.5392], ["B", 0.1617, 0.4607, 0.9163], ["O", 0.0636, 0.3494, 0.6544], ["B", 0.2625, 0.3939, 0.5617], ["O", 0.8815, 0.4423, 0.6532], ["O", 0.76, 0.1394, 0.6044], ["B", 0.9091, 0.8037, 0.4636], ["O", 0.5672, 0.8122, 0.4885], ["B", 0.7371, 0.631, 0.9155], ["B", 0.7138, 0.0544, 0.7758], ["O", 0.9345, 0.2931, 0.9676], ["O", 0.9189, 0.8997, 0.9041], ["O", 0.6219, 0.2247, 0.5626], ["O", 0.2733, 0.3057, 0.5376], ["O", 0.3895, 0.3947, 0.9839], ["O", 0.0371, 0.5324, 0.6801], ["O", 0.6798, 0.9067, 0.6399], ["B", 0.4277, 0.3954, 0.4694], ["B", 0.604, 0.5163, 0.6592], ["O", 0.9177, 0.8336, 0.9693], ["O", 0.2644, 0.7985, 0.6213], ["O", 0.367, 0.6918, 0.4756], ["O", 0.9253, 0.9047, 0.5608], ["O", 0.6228, 0.6602, 0.9133], ["O", 0.26, 0.0526, 0.8775], ["O", 0.9215, 0.3786, 0.8925], ["B", 0.4166, 0.8876, 0.8079], ["B", 0.2962, 0.014, 0.9117], ["B", 0.0261, 0.9333, 0.5769], ["B", 0.6586, 0.7691, 0.5735], ["B", 0.8788, 0.4501, 0.8656], ["B", 0.7346, 0.0594, 0.9193], ["O", 0.8582, 0.6257, 0.6247], ["O", 0.5849, 0.0875, 0.4373], ["O", 0.1034, 0.8527, 0.5879], ["O", 0.0796, 0.979, 0.8759], ["O", 0.7211, 0.1685, 0.4768], ["B", 0.4634, 0.8629, 0.9093], ["O", 0.3714, 0.3782, 0.4362], ["B", 0.7125, 0.5125, 0.5096], ["O", 0.7443, 0.9523, 0.7609], ["B", 0.3615, 0.7979, 0.6428], ["B", 0.5686, 0.8106, 0.8453], ["O", 0.4096, 0.359, 0.7204]]}, "definitions": "The barrier for holes is the channel's valence edge less the insulator's, and that for electrons is the insulator's conduction edge less the channel's. By our own rule, the glass's valence edge passes over one filled level for every 20 anions, which in oxides usually puts it 0.2 to 0.7 eV under the highest, and with nitrogen can put it further. Its conduction edge passes over up to as many empty levels that are spread over fewer than ten atoms.", "run_times": ["r²SCAN and HSE06 on the channel's crystal in our DFT code (8 atoms): 279 s on 16 vCPUs (AMD EPYC).", "melt, quench and vibrations of the glass with PET-MAD, 6 runs (130 atoms): 2,050 to 2,421 s each on 4 vCPUs (Intel Xeon).", "r²SCAN relaxation of the glass in our DFT code, 6 runs (130 atoms): 234 to 874 s each on 16 vCPUs (AMD EPYC).", "levels of the glass in our DFT code, once with HSE06 and twice with dielectric-dependent PBE0, 6 runs (130 atoms): 256 to 439 s each on 16 vCPUs (AMD EPYC).", "melt and quench of the insulator on the channel with PET-MAD, 10 runs (276 atoms): 1,134 to 2,236 s each on 16 vCPUs (AMD EPYC).", "r²SCAN relaxation of the stack in our DFT code, 10 runs (276 atoms): 348 to 703 s each on 16 vCPUs (AMD EPYC, Intel Xeon)."]}